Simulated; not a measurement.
{"formula": "K3NaBr4", "space_group": "Cmmm", "property": "Bader charges", "method": {"name": "r²SCAN+rVV10, with Bader's analysis of the density", "program": "our DFT code", "known_error": "In our tests on over 100 crystals, our DFT code's and VASP's mean charges of an element differed by 0.01 e in the median, and by about 0.3 e at most, in perchlorates, where our DFT code's match a calculation with all the electrons."}, "notes": ["A Bader charge is not an oxidation state: in a salt it's usually smaller, and in an alloy it also counts how the atoms share the space.", "Our own script averages the atoms' charges, and gives any maximum of the density on a bond between two like atoms of a non-metal or metalloid to those atoms.", "The remaining notes are on the crystal's structure and ground state.", "The gap of a halide in r²SCAN+rVV10 is typically 25 to 35% too narrow, by our tests."], "structure": {"cell": {"a": 9.059, "b": 12.775, "c": 4.511}, "sites": [["K", "2a", 0, 0, 0], ["K", "4f", 0.25, 0.25, 0.5], ["Na", "2b", 0.5, 0, 0], ["Br", "4h", 0.2673, 0, 0.5], ["Br", "4i", 0, 0.2599, 0]], "relaxed_in": "r²SCAN+rVV10", "starting_structure": "a calculated one from the Alexandria database"}, "values": {"mean_charges_e": {"K": 0.83, "Na": 0.89, "Br": -0.85}, "mean_basin_volumes_Å3": {"K": 21.4, "Na": 10.5, "Br": 46.5}}, "ground_state": {"method": "r²SCAN+rVV10", "program": "our DFT code", "energy_above_hull_meV_per_atom": 17, "magnetic_order": "none"}, "run_times": {"this_property": ["Our DFT code, r²SCAN+rVV10 single point with Bader charges (8 atoms, 128 k-points): 19 s on 4 vCPUs (Intel Xeon)."]}}